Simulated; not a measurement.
{"formula": "HfZr3S6", "space_group": "C2/m", "property": "relaxed structure and formation energy", "method": {"name": "r²SCAN", "program": "dft", "known_error": "On compounds other than oxides and halides in our tests, it missed measured formation enthalpies by 0.06 eV per atom and volumes by 1.6% on average. Its competing phases and elements may have used any of our builds. Put on one zero, their energies agreed within 0.13 meV per atom in nine of ten, but about one magnetic run in fifty ended in another state."}, "notes": ["A learned potential took the relaxation's first steps, and DFT finished it. No distortion of lower symmetry was looked for, except any that an order of spins or orbitals brings, so the crystal may be unstable against one.", "The values with spin–orbit coupling rest on a further run, with no atom moved. All the others leave it out.", "The hull is built from a list of measured and predicted phases of these elements, in the same method. Most of those were relaxed by a learned potential and then loosely by DFT, which in a few left the potential's cell as it was.", "In our tests the cohesive energies of 22 transition metals missed by 0.4 eV per atom on average, and a compound carries its elements' errors in proportion.", "The states at the Fermi level are averaged over about 0.1 eV.", "A label such as Zr1 counts that element's sites, in the structure's order.", "The formation energy is relative to hcp Hf, ω-Zr (lower in r²SCAN than its usual form) and orthorhombic S₈.", "Our list of phases has no other structure of this formula, so none was compared."], "structure": {"cell": {"a": 6.264, "b": 10.83, "c": 6.332, "beta": 109.03}, "sites": [["Hf", "2a", 0, 0, 0], ["Zr", "2d", 0, 0.5, 0.5], ["Zr", "4h", 0, 0.1769, 0.5], ["S", "4i", 0.247, 0, 0.7483], ["S", "8j", 0.2468, 0.167, 0.2363]], "relaxed_in": "r²SCAN", "before_relaxation": {"source": "a calculated one, made by putting other elements into a structure from the Materials Project or the Crystallography Open Database and relaxing it with the learned potential PET-OMat", "space_group": "C2/m", "cell": {"a": 6.235, "b": 10.815, "c": 6.368, "beta": 109.06}, "sites": [["Hf", "2a", 0, 0, 0], ["Zr", "2d", 0, 0.5, 0.5], ["Zr", "4h", 0, 0.1757, 0.5], ["S", "4i", 0.2502, 0, 0.752], ["S", "8j", 0.247, 0.1678, 0.2351]]}}, "values": {"formation_energy_eV_per_atom": -1.841, "energy_above_hull_meV_per_atom": 6, "cohesive_energy_eV_per_atom": 5.96, "band_gap_eV": 0.0, "states_at_fermi_level_per_eV_per_atom": 0.45, "unenhanced_sommerfeld_coefficient_mJ_per_K2_per_mol_of_atoms": 1.05, "density_g_per_cm3": 5.27, "volume_Å3_per_atom": 20.3, "magnetic_order": "none", "formation_energy_with_spin_orbit_eV_per_atom": -1.84, "band_gap_with_spin_orbit_eV": 0.0, "states_at_fermi_level_with_spin_orbit_per_eV_per_atom": 0.45, "dimensions_of_bonding": 3, "is_polar": false, "nearest_neighbours_Å": {"Hf–S": 2.53, "Zr–S": 2.54}, "neighbours": {"Hf": "6 S (4 at 2.53 and 2 at 2.56 Å) [HfS₆ octahedron]", "Zr1": "6 S (2 at 2.57 and 4 at 2.62 Å) [ZrS₆ octahedron]", "Zr2": "6 S (2 at 2.54, 2 at 2.62 and 2 at 2.64 Å) [ZrS₆ octahedron, angles 87 to 96°]", "S1": "1 Hf at 2.56 Å and 3 Zr (1 at 2.57 and 2 at 2.64 Å)", "S2": "1 Hf at 2.53 Å and 3 Zr (1 at 2.54 and 2 at 2.62 Å)"}, "shortest_distances_of_other_pairs_Å": {"Zr–Zr": 3.5, "Hf–Zr": 3.66}, "lowest_mixture_of_other_formulas": [{"formula": "Zr2S3", "space_group": "C2/m", "share_of_atoms": 0.5, "formation_energy_eV_per_atom": -1.866, "structure_is_by_analogy": true}, {"formula": "HfS2", "space_group": "P-3m1", "share_of_atoms": 0.3, "formation_energy_eV_per_atom": -1.804, "structure_is_from": "the Materials Project"}, {"formula": "ZrS", "space_group": "P-6m2", "share_of_atoms": 0.2, "formation_energy_eV_per_atom": -1.859, "structure_is_by_analogy": true}], "energy_above_that_mixture_meV_per_atom": 6}, "notes_on_the_results": {"notes": ["Through its 6 S, Hf shares edges with 6 Zr, and corners with 6 Zr. Through its 6 S, each Zr shares edges with 2 Hf and 6 Zr, and corners with 2 Hf.", "No lower state came from starting with parallel or opposed spins."]}, "run_times": {"relaxation_and_ground_state": ["The learned potential PET-MAD, first guess at the structure, which DFT may not use (10 atoms): 11 s on 4 vCPUs (AMD EPYC).", "r²SCAN single point, 4 runs (10 atoms): from 13 s (60 k-points, spin-polarised) to 18 s (192 k-points, light settings) on 4 vCPUs (AMD EPYC), summing to 60 s.", "r²SCAN single point, 9 runs: from 9 s (10 atoms, 180 k-points, spin-polarised, light settings) to 19 s (20 atoms, 96 k-points, spin-polarised, light settings) on 16 vCPUs (AMD EPYC), summing to 1.9 min.", "r²SCAN relaxation, 2 runs (10 atoms): 14 s (192 k-points, 5 steps) and 18 s (8×8×8 k-mesh, 4 steps) on 16 vCPUs (AMD EPYC).", "r²SCAN single point with band energies (10 atoms, 240 k-points, bands at 306 k-points): 15 s on 16 vCPUs (AMD EPYC).", "r²SCAN single point with density of states (10 atoms, 100 k-points, 800-point k-mesh for the density of states): 10 s on 16 vCPUs (AMD EPYC).", "r²SCAN+SOC single point with density of states (10 atoms, 100 k-points, 800-point k-mesh for the density of states): 34 s on 16 vCPUs (AMD EPYC).", "Together these used 59 vCPU-minutes."]}}